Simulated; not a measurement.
{"material": "amorphous SiO₂/largely crystalline HfO₂ with an oxide layer of 75% Ag and 25% Sr", "family": "dipole layers between amorphous silica and largely crystalline hafnia", "design": {"dopant": "Ag", "codopant": "Sr", "share": 25}, "added_cations_1e14_per_cm2": {"Ag": 5.44, "Sr": 1.81}, "method": "Learned potentials made this structure. NEP89 quenched the two films, and PET-MAD relaxed them, and then, with every mass set to 25 u, melted the middle of the stack at 5000 K, held it at 3200 K for 4.5 ps, cooled it to 1400 K in 9 ps and then to 100 K, and relaxed it. r²SCAN at 500 eV (PAW, Γ point, dipole correction) then relaxed it for up to 12 steps, towards 0.12 eV/Å. Atoms tagged 0 stayed where the potentials put them, and those tagged 2 moved as one body. The undoped stacks' and crystalline oxides' values were calculated beforehand in the DFT code, with the same PAW files. A threshold shift is the vacuum step of a blank, which is the same stack with a layer of HfO₂, less this stack's.", "check_against_measurements": "This method missed its check: for six elements, differences between mean shifts were 0.32 V off, where 0.25 was allowed and predicting no change gives 0.44. That supports a large change's direction, and not its size. The other quantities are unchecked. No measured shift was compared for Ag. Measured with Sr alone, in other stacks: the most negative of five caps of unknown dose (Kirsch et al., Applied Physics Letters, 2008), whose shifts were 0.25 to 0.6 V in size (Sivasubramani et al., VLSI Symposium 2007).", "limits": "There is no silicon channel, gate metal or fixed charge, and the layer was put at the interface by hand. The potentials have no explicit long-range electrostatics. PET-MAD's energies favour large dipoles more than r²SCAN's do, so it probably exaggerates differences between layers. The slab's free faces can set its gap. The melt's height is fixed by an assumed volume for each oxide, which the added thickness mostly repeats.", "note": "This is one small glass. Its step scatters from glass to glass by 0.6 to 1.2 V, depending on the layer, so only the mean of many is a prediction. A state's shares are as the DFT code divides it among the atoms, and another division would give other shares.", "zero_of_the_shifts": "The blank only adds HfO₂ to HfO₂, which should shift nothing, yet its vacuum step lies 0.26 ± 0.05 V from that of the stack with no layer, for an unknown cause. So the zero of these shifts is unsure by about that much, and those from the blank were mostly more negative than the measured ones.", "threshold_shift_of_all_cells_V": {"mean": -1.051, "standard_error": 0.075, "cells": 123, "mean_from_the_stack_with_no_layer": -0.787}, "r2SCAN": {"vacuum_step_hafnia_less_silica_eV": 1.138, "slab_gap_eV": 2.251, "highest_filled_state_shares": {"Si": 0.01, "O": 0.43, "Hf": 0.02, "Sr": 0.0, "Ag": 0.54}, "lowest_empty_state_shares": {"Si": 0.26, "O": 0.59, "Hf": 0.0, "Sr": 0.0, "Ag": 0.14}, "threshold_shift_V": -1.759, "largest_force_left_eV_per_angstrom": 0.079, "dopants": {"Ag": {"effective_coordination_number": 2.76, "oxygen_bond_angstrom": 2.254, "share_of_its_oxygens_on_Si": 0.56, "share_of_its_oxygens_on_Hf": 0.5}, "Sr": {"effective_coordination_number": 5.81, "oxygen_bond_angstrom": 2.555, "share_of_its_oxygens_on_Si": 0.42, "share_of_its_oxygens_on_Hf": 0.67}}, "Si_O_Si_bridges": 46, "oxygens_on_one_Si": 5, "O_O_bonds": 0}, "structure_from_the_learned_potentials": {"cell_angstrom": [10.5, 10.5, 29.0], "elements": "Si O O Si Si O O O O Si O O O Si O Si O Si O O O O Si O Si Si Si Si O O Si O O O Si Si Si Si O O O O Si O O O Si O O O O O O O O Si O O O O O O O O O Si O Si O Si O Si O O O Hf O O Hf O Hf Hf Hf O O Hf Hf O Hf O O O Hf O Hf O O O O O Hf Hf O O Hf O Hf O O O O O O Hf Hf O O Hf O O O O O Hf O Hf O O O Hf O Hf O O O Hf Hf O O Hf O O O O Sr O Ag Sr O Ag O Ag O Ag Ag O Ag", "tags": "0111101011101010110111000111001100110100100001010011111111011110001000012122112121212112222112111121222122111121111221221211222222122112121121211111111111111", "positions_angstrom": [[6.169, 8.598, 8.579], [10.481, 10.325, 12.119], [9.977, 3.17, 9.873], [9.366, 9.965, 10.978], [7.813, 5.973, 11.775], [3.147, 6.063, 6.82], [3.83, 5.458, 10.778], [7.966, 6.501, 6.077], [5.081, 8.345, 9.864], [7.952, 7.994, 14.286], [10.391, 1.041, 14.28], [3.481, 0.656, 8.24], [3.346, 2.6, 15.052], [1.668, 5.991, 7.51], [3.749, 8.195, 14.872], [1.436, 3.488, 6.211], [5.648, 2.255, 14.28], [4.194, 2.641, 13.682], [7.749, 8.847, 8.77], [4.6, 8.983, 12.417], [5.117, 1.208, 10.283], [8.776, 9.463, 14.377], [9.06, 3.06, 6.557], [9.16, 4.525, 7.201], [2.323, 1.757, 8.427], [10.385, 4.112, 11.164], [4.821, 5.29, 12.098], [2.374, 6.165, 10.482], [2.502, 4.258, 5.198], [5.231, 5.897, 5.42], [8.659, 7.732, 9.504], [9.063, 4.975, 11.559], [0.892, 1.212, 8.949], [1.892, 6.64, 8.99], [3.921, 8.783, 10.96], [9.868, 2.538, 13.72], [6.396, 6.218, 6.564], [9.269, 0.139, 13.307], [6.425, 4.864, 7.501], [9.197, 1.808, 7.59], [8.142, 6.953, 13.023], [5.918, 7.503, 7.42], [6.14, 3.351, 6.924], [2.119, 2.193, 6.875], [5.834, 2.175, 7.994], [2.838, 2.356, 9.924], [3.899, 4.96, 5.847], [2.682, 7.671, 11.126], [10.445, 3.09, 5.616], [4.702, 3.563, 6.175], [8.387, 7.29, 15.638], [3.628, 1.633, 12.487], [1.148, 5.181, 10.984], [0.19, 3.132, 12.421], [6.423, 5.11, 11.784], [3.572, 1.263, 10.936], [4.237, 4.039, 12.886], [9.035, 0.639, 9.916], [7.493, 2.953, 6.042], [4.766, 6.535, 13.094], [7.676, 6.928, 10.478], [9.801, 8.563, 10.284], [9.917, 3.534, 14.938], [9.209, 6.753, 8.408], [0.376, 6.528, 6.59], [5.028, 0.92, 8.658], [8.145, 9.954, 12.042], [9.854, 1.72, 9.072], [5.696, 10.062, 8.158], [9.309, 6.097, 6.96], [1.32, 4.409, 7.571], [4.814, 8.012, 13.729], [7.358, 10.125, 21.984], [7.021, 8.502, 17.916], [2.104, 2.39, 23.75], [5.608, 3.761, 22.275], [0.775, 3.669, 17.977], [6.529, 2.761, 17.925], [3.86, 6.345, 23.378], [5.431, 0.878, 19.836], [2.108, 3.76, 22.277], [2.087, 8.077, 16.058], [9.107, 9.011, 22.277], [5.608, 8.528, 20.118], [5.61, 5.199, 23.801], [7.236, 2.018, 19.651], [0.339, 7.647, 19.638], [7.356, 7.599, 21.793], [0.36, 6.346, 23.378], [0.355, 7.598, 21.793], [9.108, 7.641, 23.75], [3.822, 3.522, 18.006], [2.121, 10.232, 18.32], [5.609, 10.45, 23.8], [2.34, 4.974, 18.343], [4.231, 5.995, 18.738], [5.539, 3.517, 20.15], [9.078, 3.009, 19.972], [2.105, 7.64, 23.752], [1.958, 10.106, 16.292], [2.107, 9.01, 22.279], [7.359, 6.346, 23.377], [3.852, 7.598, 21.794], [5.572, 4.381, 16.309], [0.358, 1.097, 23.375], [0.358, 10.124, 21.987], [0.506, 2.38, 19.552], [1.92, 6.374, 19.725], [2.16, 1.095, 19.896], [0.332, 0.906, 18.169], [0.354, 2.348, 21.791], [3.746, 1.095, 17.81], [9.162, 8.798, 20.184], [5.021, 2.324, 16.445], [7.567, 7.569, 19.57], [9.108, 10.449, 23.801], [3.851, 2.348, 21.791], [5.677, 4.645, 18.346], [0.359, 4.875, 21.988], [2.108, 10.448, 23.801], [2.179, 3.616, 20.143], [5.605, 2.391, 23.746], [9.356, 6.687, 18.816], [3.747, 7.661, 19.693], [2.11, 5.198, 23.802], [3.858, 1.097, 23.376], [9.105, 2.391, 23.746], [3.858, 4.874, 21.987], [5.605, 7.641, 23.749], [9.108, 3.762, 22.275], [3.839, 8.917, 18.119], [7.358, 1.098, 23.374], [3.857, 10.124, 21.987], [7.67, 0.386, 18.718], [0.856, 8.544, 17.912], [5.607, 9.012, 22.276], [3.846, 2.178, 19.647], [7.353, 2.35, 21.79], [5.916, 0.507, 16.501], [5.752, 10.048, 18.25], [9.109, 5.2, 23.801], [0.716, 7.649, 14.792], [7.359, 4.877, 21.985], [2.109, 6.191, 16.841], [1.264, 2.018, 16.095], [6.344, 8.385, 14.22], [7.12, 5.666, 15.931], [9.153, 9.588, 17.175], [7.035, 5.722, 19.197], [6.753, 1.595, 11.792], [8.535, 1.706, 13.116], [9.183, 4.743, 17.768], [2.115, 8.924, 20.142], [6.153, 0.143, 14.202], [10.359, 5.657, 15.092], [3.115, 10.201, 10.737], [1.242, 8.455, 12.896]]}, "structure_after_r2SCAN": {"cell_angstrom": [10.5, 10.5, 29.0], "elements": "Si O O Si Si O O O O Si O O O Si O Si O Si O O O O Si O Si Si Si Si O O Si O O O Si Si Si Si O O O O Si O O O Si O O O O O O O O Si O O O O O O O O O Si O Si O Si O Si O O O Hf O O Hf O Hf Hf Hf O O Hf Hf O Hf O O O Hf O Hf O O O O O Hf Hf O O Hf O Hf O O O O O O Hf Hf O O Hf O O O O O Hf O Hf O O O Hf O Hf O O O Hf Hf O O Hf O O O O Sr O Ag Sr O Ag O Ag O Ag Ag O Ag", "tags": "0111101011101010110111000111001100110100100001010011111111011110001000012122112121212112222112111121222122111121111221221211222222122112121121211111111111111", "positions_angstrom": [[6.169, 8.598, 8.579], [10.439, 10.32, 12.103], [9.972, 3.168, 9.847], [9.335, 9.957, 10.964], [7.783, 5.939, 11.736], [3.147, 6.063, 6.82], [3.81, 5.418, 10.738], [7.966, 6.501, 6.077], [5.074, 8.326, 9.842], [7.949, 7.916, 14.256], [10.336, 1.0, 14.265], [3.481, 0.656, 8.24], [3.333, 2.552, 15.029], [1.668, 5.991, 7.51], [3.744, 8.14, 14.851], [1.436, 3.488, 6.211], [5.625, 2.145, 14.192], [4.16, 2.564, 13.658], [7.749, 8.847, 8.77], [4.601, 8.918, 12.399], [5.097, 1.201, 10.277], [8.728, 9.408, 14.312], [9.06, 3.06, 6.557], [9.16, 4.525, 7.201], [2.323, 1.757, 8.427], [10.362, 4.091, 11.16], [4.788, 5.225, 12.071], [2.36, 6.139, 10.482], [2.502, 4.258, 5.198], [5.231, 5.897, 5.42], [8.64, 7.72, 9.509], [9.029, 4.945, 11.493], [0.892, 1.212, 8.949], [1.892, 6.64, 8.99], [3.915, 8.745, 10.951], [9.824, 2.504, 13.714], [6.396, 6.218, 6.564], [9.218, 0.118, 13.286], [6.425, 4.864, 7.501], [9.197, 1.808, 7.59], [8.147, 6.918, 12.961], [5.918, 7.503, 7.42], [6.14, 3.351, 6.924], [2.119, 2.193, 6.875], [5.834, 2.175, 7.994], [2.84, 2.352, 9.912], [3.899, 4.96, 5.847], [2.673, 7.642, 11.112], [10.445, 3.09, 5.616], [4.702, 3.563, 6.175], [8.409, 7.214, 15.591], [3.548, 1.557, 12.477], [1.127, 5.157, 10.962], [0.147, 3.101, 12.406], [6.391, 5.086, 11.753], [3.547, 1.225, 10.923], [4.23, 3.936, 12.807], [9.042, 0.612, 9.873], [7.493, 2.953, 6.042], [4.671, 6.457, 13.07], [7.633, 6.894, 10.433], [9.776, 8.541, 10.294], [9.864, 3.497, 14.928], [9.209, 6.753, 8.408], [0.376, 6.528, 6.59], [5.028, 0.92, 8.658], [8.093, 9.96, 11.991], [9.854, 1.72, 9.072], [5.696, 10.062, 8.158], [9.309, 6.097, 6.96], [1.32, 4.409, 7.571], [4.795, 7.93, 13.708], [7.387, 10.01, 21.929], [7.047, 8.408, 17.874], [2.134, 2.275, 23.695], [5.638, 3.646, 22.22], [0.812, 3.554, 17.92], [6.537, 2.643, 17.872], [3.889, 6.23, 23.322], [5.463, 0.777, 19.816], [2.137, 3.645, 22.222], [2.078, 8.006, 16.039], [9.136, 8.896, 22.222], [5.631, 8.428, 20.05], [5.64, 5.084, 23.746], [7.26, 1.919, 19.609], [0.364, 7.548, 19.592], [7.386, 7.484, 21.738], [0.389, 6.231, 23.322], [0.384, 7.483, 21.738], [9.137, 7.526, 23.695], [3.847, 3.41, 17.932], [2.158, 10.138, 18.297], [5.639, 10.335, 23.745], [2.369, 4.873, 18.28], [4.251, 5.884, 18.683], [5.569, 3.426, 20.084], [9.105, 2.903, 19.907], [2.134, 7.525, 23.697], [1.981, 10.041, 16.26], [2.136, 8.895, 22.224], [7.389, 6.231, 23.322], [3.882, 7.483, 21.739], [5.624, 4.271, 16.244], [0.387, 0.982, 23.32], [0.387, 10.009, 21.932], [0.538, 2.282, 19.509], [1.939, 6.271, 19.65], [2.194, 0.995, 19.856], [0.354, 0.804, 18.14], [0.383, 2.233, 21.736], [3.806, 0.973, 17.794], [9.189, 8.704, 20.112], [5.05, 2.218, 16.428], [7.592, 7.465, 19.524], [9.137, 10.334, 23.746], [3.881, 2.233, 21.736], [5.698, 4.551, 18.288], [0.389, 4.76, 21.933], [2.138, 10.334, 23.746], [2.217, 3.515, 20.079], [5.634, 2.276, 23.691], [9.393, 6.582, 18.77], [3.768, 7.545, 19.64], [2.14, 5.083, 23.747], [3.888, 0.982, 23.32], [9.134, 2.276, 23.691], [3.888, 4.76, 21.932], [5.635, 7.526, 23.694], [9.138, 3.647, 22.22], [3.855, 8.794, 18.059], [7.388, 0.983, 23.318], [3.886, 10.009, 21.932], [7.692, 0.296, 18.672], [0.881, 8.451, 17.853], [5.637, 8.897, 22.221], [3.876, 2.084, 19.613], [7.383, 2.235, 21.735], [5.944, 0.401, 16.462], [5.769, 9.946, 18.234], [9.138, 5.085, 23.746], [0.696, 7.641, 14.76], [7.388, 4.762, 21.93], [2.117, 6.095, 16.775], [1.255, 1.911, 16.069], [6.331, 8.253, 14.188], [7.173, 5.56, 15.875], [9.172, 9.503, 17.17], [7.072, 5.628, 19.088], [6.662, 1.59, 11.868], [8.496, 1.69, 13.094], [9.21, 4.625, 17.728], [2.145, 8.82, 20.08], [6.125, 0.019, 14.23], [10.4, 5.606, 15.146], [3.118, 10.159, 10.698], [1.225, 8.439, 12.881]]}, "run_times": ["melt and quench of 2 cells with the learned potential PET-MAD, 64 runs (157 atoms): 2,708 to 5,599 s each on 4 vCPUs (AMD EPYC, Intel Xeon).", "r²SCAN relaxation, 125 runs (157 atoms): 108 to 845 s each on 16 vCPUs (AMD EPYC, Intel Xeon).", "HSE06 single point, 4 runs (157 atoms): 424 to 968 s each on 16 vCPUs (AMD EPYC, Intel Xeon)."]}